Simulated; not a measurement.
{"formula": "PbV6O11", "space_group": "Cc", "property": "a calculation that gave no result", "of": {"calculation": "magnetocrystalline anisotropy", "settings": {"functional": "r2SCAN", "self-consistent": false}}, "method": {"name": "magnetocrystalline anisotropy, for the crystal as relaxed in r²SCAN+U (U = 1 eV on V)", "program": "dft"}, "notes": ["The remaining notes are on the crystal's structure and ground state.", "In our tests on oxides, the gap in r²SCAN with a U missed measured ones by 0.5 eV on average, and was about as often too wide as too narrow.", "r²SCAN+U can choose the wrong magnetic order, or give one to a crystal that really has none.", "With a U, an order of the d orbitals can distort a crystal far more than it really does."], "caution": "The crystal's structure or ground state is in some doubt; see the notes after the results.", "structure": {"cell": {"a": 5.866, "b": 10.027, "c": 13.143, "beta": 90.28}, "sites": [["Pb", "4a", 0, 0.1699, 0], ["V", "4a", 0.0018, 0.1646, 0.5294], ["V", "4a", 0.0033, 0.0031, 0.2725], ["V", "4a", 0.0036, 0.4991, 0.4169], ["V", "4a", 0.2531, 0.2501, 0.272], ["V", "4a", 0.2623, 0.254, 0.7716], ["V", "4a", 0.494, 0.0004, 0.1264], ["O", "4a", 0.0024, 0.3323, 0.1969], ["O", "4a", 0.0054, 0.351, 0.5235], ["O", "4a", 0.0072, 0.3232, 0.8562], ["O", "4a", 0.0125, 0.1671, 0.6823], ["O", "4a", 0.2306, 0.419, 0.0262], ["O", "4a", 0.2382, 0.092, 0.8549], ["O", "4a", 0.2473, 0.0842, 0.1945], ["O", "4a", 0.2515, 0.4093, 0.6976], ["O", "4a", 0.2687, 0.0824, 0.5215], ["O", "4a", 0.271, 0.4137, 0.357], ["O", "4a", 0.4974, 0.3298, 0.8636]], "relaxed_in": "r²SCAN+U (U = 1 eV on V)", "starting_structure": "a measured one from the Crystallography Open Database"}, "ground_state": {"method": "r²SCAN+U", "program": "dft", "energy_above_hull_meV_per_atom": 7, "magnetic_order": "ferrimagnetic"}, "notes_on_the_results": {"notes": ["The anisotropy is not settled, since the spins' response to spin–orbit coupling comes out unstable. An unstable response may be the method's fault, or the calculated collinear order may be no minimum.", "The remaining notes are on the crystal's structure and ground state.", "The crystal's relaxation began in space group P6_3mc with 36 atoms in the primitive cell, and didn't keep that symmetry.", "The ground state's band edges weren't searched for again with spin–orbit coupling, so its gap with that may be too wide."]}, "run_times": {"this_calculation": ["r²SCAN single point with force-theorem magnetic anisotropy, stopped by an error, 3 runs (36 atoms, 42 k-points, spin-polarised): 3.2 to 6.3 min each on 16 vCPUs (AMD EPYC), summing to 13 min."]}}